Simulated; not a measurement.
{"formula": "ErPd2Si", "space_group": "Pnma", "property": "vacancy", "of": {"defect": "Si vacancy", "charge": 0}, "method": {"name": "r²SCAN supercell, relaxed in a fixed cell", "program": "our DFT code", "known_error": "In 25 pure metals the vacancy's energy was 0.3 eV from the measured one on average and up to 1.1 eV off; no alloy or metallic compound was checked, and of magnetic compounds only two oxides, whose O vacancies were 0.3 and 0.9 eV too high."}, "notes": ["It is in a supercell of 64 atoms that repeats every 10.9 Å.", "The 4f electrons of Er are held in the core, so their moments are left out, and their number can't change beside a vacancy.", "In the compound the chemical potential of Si is at most its element's, and wherever it is lower, the vacancy costs less by as much.", "The remaining notes are on the crystal's structure and ground state.", "Er is calculated as trivalent, with its 4f electrons held in the core, so their moment and levels are left out. Its PAW file is pslibrary's, regenerated with an added f projector that was set by agreement with VASP."], "values": {"formation_energy_with_its_atom_put_in_its_element_eV": 2.29, "the_same_with_no_atom_moved_eV": 2.57, "element_as": "Si (space group Fd-3m)", "change_of_net_moment_without_4f_moments_muB": 0.0}, "structure": {"cell": {"a": 7.237, "b": 6.927, "c": 5.474}, "sites": [["Er", "4c", 0.0277, 0.25, 0.1427], ["Pd", "8d", 0.1785, 0.0515, 0.593], ["Si", "4c", 0.3778, 0.25, 0.858]], "relaxed_in": "r²SCAN", "starting_structure": "a calculated one from the Materials Project"}, "ground_state": {"method": "r²SCAN", "program": "our DFT code", "energy_above_hull_meV_per_atom": 0, "magnetic_order_without_4f_moments": "none"}, "notes_on_the_results": {"notes": ["Relaxing moves the nearest atoms: 6 Pd by 0.01 Å outwards on average; 2 Er by 0.13 to 0.31 Å inwards.", "A learned potential (PET-OMat) gave DFT its first guess, and found no other low minimum by pushing the atoms around this vacancy. From the undistorted crystal, DFT reached the same energy."]}, "run_times": {"this_property": ["The learned potential PET-OMat, relaxations of a supercell with a vacancy (63 atoms, 1 defect position): 31 s on 16 vCPUs (Intel Xeon).", "Our DFT code, r²SCAN relaxation in a fixed cell, 3 runs (16 k-points): from 42 s (64 atoms, 4 steps) to 70 s (63 atoms, 5 steps) on 16 vCPUs (AMD EPYC), summing to 2.7 min.", "Our DFT code, r²SCAN single point, 7 runs: from 20 s (16 atoms, 576 k-points) to 4.0 min (63 atoms, 144 k-points) on 16 vCPUs (AMD EPYC), summing to 9.6 min.", "Our DFT code, r²SCAN single point (16 atoms, 64 k-points): 14 s on 4 vCPUs (AMD EPYC).", "Together these used 3.4 vCPU-hours.", "Its runs, timed or not, include those on the perfect crystal, but not any shared ones behind its element's energy."]}}